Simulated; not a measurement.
{"formula": "C15H11NO4", "space_group": "P-1", "property": "relaxed structure and formation energy", "method": {"name": "r²SCAN+rVV10", "program": "dft", "known_error": "On molecular and organic crystals with hydrogen in our tests, none with a Hubbard U, it put 14 formation energies 0.1 eV per atom below their measured enthalpies, and made volumes 5% too small, on average. Its competing phases and elements may have used any of our builds. Put on one zero, their energies agreed within 0.13 meV per atom in nine of ten, but about one magnetic run in fifty ended in another state."}, "notes": ["The hull is built from a list of measured and predicted phases of these elements, in the same method. Most of those were relaxed by a learned potential and then loosely by DFT, which in a few left the potential's cell as it was.", "The formation energy leaves out zero-point energy, which matters with so much hydrogen, and in our tests those of compounds rich in N–H bonds lay 0.06 to 0.19 eV per atom below their measured enthalpies.", "An organic compound can lie far above the hull and still keep, since its bonds change only over high barriers.", "The groups are judged by their atoms' distances, and leave out bonds to metals.", "A label such as C1 counts that element's sites, in the structure's order.", "The formation energy is relative to graphite, H₂ molecules, O₂ molecules and N₂ molecules.", "Our list of phases has no other structure of this formula, so none was compared.", "The gap in r²SCAN+rVV10 is typically 20 to 30% too narrow, by our tests."], "structure": {"cell": {"a": 5.564, "b": 10.028, "c": 10.742, "alpha": 73.59, "beta": 84.48, "gamma": 85.85}, "sites": [["C", "2i", 0.0046, 0.1527, 0.3816], ["C", "2i", 0.025, 0.8133, 0.1372], ["C", "2i", 0.0245, 0.3153, 0.0163], ["C", "2i", 0.104, 0.2844, 0.8989], ["C", "2i", 0.1728, 0.7471, 0.9076], ["C", "2i", 0.2241, 0.8775, 0.0593], ["C", "2i", 0.2359, 0.2045, 0.6719], ["C", "2i", 0.2667, 0.0979, 0.3567], ["C", "2i", 0.297, 0.8445, 0.9449], ["C", "2i", 0.2962, 0.5434, 0.3583], ["C", "2i", 0.307, 0.3469, 0.8141], ["C", "2i", 0.365, 0.4967, 0.2481], ["C", "2i", 0.3745, 0.3027, 0.7007], ["C", "2i", 0.4246, 0.6433, 0.3842], ["C", "2i", 0.4424, 0.4487, 0.8374], ["H", "2i", 0.0581, 0.9163, 0.2778], ["H", "2i", 0.1188, 0.3895, 0.0475], ["H", "2i", 0.144, 0.4975, 0.4227], ["H", "2i", 0.2323, 0.7208, 0.8182], ["H", "2i", 0.2646, 0.4148, 0.2329], ["H", "2i", 0.2795, 0.1715, 0.5843], ["H", "2i", 0.3356, 0.8941, 0.6145], ["H", "2i", 0.3157, 0.9521, 0.0914], ["H", "2i", 0.3749, 0.6806, 0.469], ["H", "2i", 0.394, 0.4863, 0.9219], ["H", "2i", 0.4481, 0.8942, 0.8817], ["O", "2i", 0.0408, 0.7319, 0.6033], ["O", "2i", 0.1543, 0.9365, 0.6197], ["O", "2i", 0.2985, 0.0005, 0.3048], ["O", "2i", 0.4268, 0.1609, 0.3899], ["N", "2i", 0.0476, 0.1524, 0.7486]], "relaxed_in": "r²SCAN+rVV10", "before_relaxation": {"source": "a measured one from the Crystallography Open Database", "space_group": "P-1", "cell": {"a": 5.584, "b": 10.23, "c": 10.962, "alpha": 75.17, "beta": 84.53, "gamma": 86.35}, "sites": [["C", "2i", 0.0073, 0.153, 0.3829], ["C", "2i", 0.0187, 0.8136, 0.1392], ["C", "2i", 0.0333, 0.3152, 0.0118], ["C", "2i", 0.1109, 0.284, 0.8954], ["C", "2i", 0.1592, 0.7462, 0.914], ["C", "2i", 0.2149, 0.8759, 0.0625], ["C", "2i", 0.2392, 0.2023, 0.6725], ["C", "2i", 0.2678, 0.0992, 0.3574], ["C", "2i", 0.2851, 0.8423, 0.9506], ["C", "2i", 0.2982, 0.5458, 0.3586], ["C", "2i", 0.3115, 0.3455, 0.8115], ["C", "2i", 0.3643, 0.4994, 0.2503], ["C", "2i", 0.3769, 0.3012, 0.7002], ["C", "2i", 0.4255, 0.6454, 0.3837], ["C", "2i", 0.4476, 0.4474, 0.8338], ["H", "2i", 0.0409, 0.9027, 0.2773], ["H", "2i", 0.1133, 0.3792, 0.0382], ["H", "2i", 0.166, 0.5108, 0.4129], ["H", "2i", 0.2085, 0.7229, 0.8364], ["H", "2i", 0.2773, 0.4298, 0.235], ["H", "2i", 0.2791, 0.1732, 0.5989], ["H", "2i", 0.2936, 0.8924, 0.6177], ["H", "2i", 0.2984, 0.939, 0.0881], ["H", "2i", 0.3835, 0.6788, 0.4561], ["H", "2i", 0.4098, 0.4794, 0.9061], ["H", "2i", 0.415, 0.8853, 0.8989], ["O", "2i", 0.0345, 0.7358, 0.5979], ["O", "2i", 0.1522, 0.9326, 0.6221], ["O", "2i", 0.2999, 0.0079, 0.3005], ["O", "2i", 0.4278, 0.1579, 0.3954], ["N", "2i", 0.0531, 0.1506, 0.7478]]}}, "values": {"formation_energy_eV_per_atom": -0.278, "energy_above_hull_meV_per_atom": 184, "cohesive_energy_eV_per_atom": 5.36, "band_gap_eV": 2.52, "gap_is_direct": true, "least_direct_gap_eV": 2.52, "density_g_per_cm3": 1.56, "volume_Å3_per_atom": 9.22, "magnetic_order": "none", "covalent_groups_of_non_metals_per_formula_unit": {"C2HO4": 1, "C13H10N": 1}, "dimensions_of_bonding": 1, "is_polar": false, "nearest_neighbours_Å": {"H–N": 1.05, "H–O": 1.07, "C–H": 1.08, "C–O": 1.22, "C–N": 1.31, "C–C": 1.37}, "neighbours": {"C1 and C8": "2 O at 1.22 to 1.31 Å (126 to 127° apart) and 1 C at 1.55 Å", "C2": "1 N at 1.38 Å and 2 C at 1.40 and 1.41 Å", "C3, C5, C6, C9, C10, C12, C14 and C15": "1 H at 1.08 to 1.09 Å and 2 C at 1.37 to 1.41 Å (C–C–C 119 to 121°)", "C4, C11 and C13": "3 C at 1.40 to 1.44 Å", "C7": "1 H at 1.08 Å, 1 N at 1.31 Å and 1 C at 1.41 Å (N–C–C 121°)", "H1": "1 N at 1.05 Å, facing 1 O at 1.72 Å (N–H···O 163°)", "H2, H3, H4, H5, H6, H8, H9, H10 and H11": "1 C at 1.08 to 1.09 Å", "H7": "2 O at 1.07 and 1.40 Å (179° apart)", "O1 and O3": "1 C at 1.22 to 1.25 Å", "O2": "1 H at 1.07 Å and 1 C at 1.31 Å", "O4": "1 C at 1.26 Å and 1 H at 1.40 Å", "N": "1 H at 1.05 Å and 2 C at 1.31 and 1.38 Å (C–N–C 123°)"}, "lowest_mixture_of_other_formulas": [{"formula": "C", "share_of_atoms": 0.484}, {"formula": "H2O", "space_group": "R-3", "share_of_atoms": 0.29, "formation_energy_eV_per_atom": -1.067, "structure_is_from": "the Materials Project"}, {"formula": "NH3·H2O", "space_group": "Pbca", "share_of_atoms": 0.226, "formation_energy_eV_per_atom": -0.675}], "energy_above_that_mixture_meV_per_atom": 184}, "measured": ["Measured at 173 K: a = 5.584 Å, b = 10.230 Å, c = 10.962 Å, α = 75.17°, β = 84.53° and γ = 86.35° (Orola et al., Crystal Growth & Design, 2011; COD 4500980). The relaxed volume is 5.1% smaller. In the measured cell, the relaxed fractional coordinates put every atom but H within 0.10 Å of its measured place, and every H within 0.26 Å. A measured place of H is often rough, above all where it was found with X-rays, which hardly see H and put it too near the atom that it is bonded to."], "notes_on_the_results": {"notes": ["DFT reaches this structure both by itself and after a learned potential has taken the relaxation's first steps. No distortion of lower symmetry was looked for, except any that an order of spins or orbitals brings, so the crystal may be unstable against one.", "Its volume ends 5% smaller than in the measured structure from which it began. The calculation leaves out thermal and zero-point expansion.", "The strongest bonds, judged by their lengths, form chains and separate C₁₃H₁₀N groups, and the shortest contact between those is H–O at 1.72 Å. Between atoms other than H it is O–N at 2.74 Å.", "No moments survive from a start with parallel spins.", "The band gap is direct, at the zone-boundary point k = (0.5, 0.5, 0). The valence bands are as high at the zone-boundary point k = (0.5, 0, 0.5), to within 0.01 eV. Here k is in the reciprocal axes of the conventional cell."]}, "run_times": {"relaxation_and_ground_state": ["The learned potential PET-MAD, first guess at the structure, which DFT may not use (62 atoms): 59 s on 4 vCPUs (AMD EPYC).", "r²SCAN+rVV10 single point, 2 runs (62 atoms, 16 k-points, spin-polarised): 19 to 22 s each on 16 vCPUs (Intel Xeon).", "r²SCAN+rVV10 relaxation, 5 runs (62 atoms): from 6 s (12 k-points, 4 steps) to 27 s (72 k-points, 2 steps) on 16 vCPUs, summing to 90 s.", "r²SCAN+rVV10 single point with band energies, 3 runs (62 atoms, 16 k-points): from 14 s (bands at 15 k-points) to 39 s (bands at 82 k-points) on 16 vCPUs (Intel Xeon), summing to 75 s.", "Together these used 59 vCPU-minutes."]}}